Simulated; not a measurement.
{"formula": "Y3Co7Ga2", "space_group": "R-3m", "property": "electric field gradients and quadrupole couplings", "method": {"name": "r²SCAN", "program": "dft", "known_error": "In our tests on 74 crystals, none a known magnet or with a U, 83 quadrupole couplings lay typically 10% from the measured ones, but small ones can be far off, and in four salts with nearly degenerate d orbitals Fe's Mössbauer splittings were mostly 1.6 to 3 times too large."}, "notes": ["The gradients are for atoms at rest. Vzz is the tensor's principal value of largest size. A coupling is the size of eQVzz/h, for the isotope's tabulated quadrupole moment Q (Stone, IAEA, INDC(NDS)-0833, 2021). A site's number counts its element's sites in the structure's order.", "The gradients are those of the magnetic state, whose order, uneven filling of the orbitals or slight distortion can give a site a gradient or an asymmetry that the structure's symmetry forbids. Where it makes a site's atoms differ, the largest is given. An NQR line leaves out the hyperfine field of that order, which would split it.", "The remaining notes are on the crystal's structure and ground state.", "r²SCAN puts the magnetic metals Cr, Fe and Co too low in energy beside many of their compounds, so one that has been made can seem unstable, most of all where that element is among its competing phases.", "r²SCAN can give a metal moments that are too large, or that the real one lacks, and can choose the wrong order."], "values": {"sites": {"Y1": {"Vzz_1e21_V_per_m2": 3.24, "asymmetry": 0.0}, "Y2": {"Vzz_1e21_V_per_m2": 0.41, "asymmetry": 0.0}, "Co1": {"Vzz_1e21_V_per_m2": -1.15, "asymmetry": 0.0, "isotope": "59Co", "quadrupole_coupling_size_MHz": 11.7, "highest_NQR_line_MHz": 2.5}, "Co2": {"Vzz_1e21_V_per_m2": -4.12, "asymmetry": 0.33, "isotope": "59Co", "quadrupole_coupling_size_MHz": 41.8, "highest_NQR_line_MHz": 8.86}, "Ga": {"Vzz_1e21_V_per_m2": -7.39, "asymmetry": 0.0, "Vzz_axis": "along c", "isotope": "69Ga", "quadrupole_coupling_size_MHz": 30.6, "highest_NQR_line_MHz": 15.3}}}, "structure": {"cell": {"a": 5.158, "c": 23.656}, "sites": [["Y", "3a", 0, 0, 0], ["Y", "6c", 0, 0, 0.1403], ["Co", "3b", 0, 0, 0.5], ["Co", "18h", 0.1643, 0.8357, 0.4165], ["Ga", "6c", 0, 0, 0.3312]], "relaxed_in": "r²SCAN", "starting_structure": "a calculated one from the Alexandria database"}, "ground_state": {"method": "r²SCAN", "program": "dft", "energy_above_hull_meV_per_atom": 84, "magnetic_order": "antiferromagnetic"}, "notes_on_the_results": {"notes": ["By Löwdin's projections, Ga's p orbital along the axis of Vzz holds 1.00 electrons, and the two across it 0.82 each on average. These counts move charge from anions to cations, so they compare only between sites with like neighbours, and to about 0.03 electron. In our tests an imbalance of under 0.2 electron followed the gradient poorly.", "At Y1, Y2, Co1 and Co2, a coarser mesh of k-points may change the gradient by up to a quarter, or by 0.04 × 10²¹ V/m² where it is small."]}, "run_times": {"this_property": ["r²SCAN single point with electric field gradients, 2 runs (24 atoms, spin-polarised): 77 s (338 k-points) and 97 s (675 k-points) on 16 vCPUs (AMD EPYC).", "r²SCAN single point (24 atoms, 256 k-points, spin-polarised): 59 s on 16 vCPUs (AMD EPYC).", "Together these used 62 vCPU-minutes."]}}